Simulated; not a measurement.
{"subject": "a clean grain boundary", "material": "Ru (hcp)", "boundary": "(43-71) twin boundary", "method": "Plane-wave PAW DFT in our DFT code, at 0 K, without vibrations or spin–orbit coupling. The cell is a periodic bicrystal of 124 atoms, with two equivalent boundaries about 12 Å apart. r²SCAN relaxed its atoms (to 0.01 eV/Å, from a shaken start in place of the program's test for saddles) and its third vector, with the other two held at r²SCAN's bulk lattice. The boundary's energy is the bicrystal's excess over the perfect crystal, on the same k-points in the plane. The work of separation is the energy to part one boundary into two faces in the same repeat, so it has no plastic work and no larger reconstruction. The faces are as the cut leaves them, and may keep part of the boundary. r²SCAN relaxed the faces on a coarser mesh, and their energy is on the bicrystal's. The values in PBEsol and RPBE are single points on r²SCAN's structures, scaled evenly to each method's own bulk volume. The bicrystal's mesh has 48 k-points, a Gaussian smearing of 0.15 eV is extrapolated to none, and the smooth cutoff's middle is 450 eV in r²SCAN, 450 eV in PBEsol and 450 eV in RPBE. The search for lower electronic states was on for these energies.", "search": "Potentials only proposed the structures. 789 trials, many with annealing, varied the grains' slide and the boundary's number of atoms, in repeats of up to 2 coincidence cells. Most ran on the learned potential NEP89, and the learned potential PET-MAD ranked the best. The first two searches, which were independent, ended on the same energy. r²SCAN relaxed 5 candidates, and this is the lowest that ended soundly, or the simplest within 0.003 J/m² plus 0.7% of it. The cut is the weakest that the potential found among 116 flat and wavy ones, with the two weakest compared in r²SCAN.", "lab_check": "This sort missed its lab check, of clean boundaries in metals. The median of three of our higher-energy boundaries stood for a polycrystal. The energies were measured hot, and ours are at 0 K. Works of separation are unchecked.", "our_tests": "These are of samples from all our crystals. Of 62 boundaries searched again, about three times as long and from other seeds, 4 fell by 3 to 5% in energy and no other by over 1%. In 30, grains 1.7 times as thick changed the energy by 1.3% on average (at most 6.5%), and the excess volume by 0.03 Å (10% of its mean). Relaxing 13 again, with no symmetry and the program's own tolerances and test for saddles, left 12 within 0.5%, while one grain of the other transformed. On six, VASP's r²SCAN was within 3% of our DFT code's in the work of separation, and in the energy within 4%, or 0.003 J/m² for a twin of 0.02.", "geometry": {"relation": "The upper grain is the lower one turned by 180° about the boundary's normal.", "disorientation_deg": 14, "lower_grain's_directions": {"x": "[1-10-1]"}, "r²SCAN_lattice_constants_A": [2.704, 2.704, 4.262], "in_series": ["twins by 180° about the boundary's normal"]}, "boundary_energy_J_m2": {"r²SCAN": 1.823, "PBEsol": 1.918, "RPBE": 1.657}, "work_of_separation_J_m2": {"r²SCAN": 5.35, "PBEsol": 5.85, "RPBE": 4.59}, "agreement": "The methods agree on the sign of the boundary's energy, and span 14% of r²SCAN's value. The methods agree on the sign of the work of separation, and span 24% of r²SCAN's value.", "r²SCAN_plain_faces": {"about": "r²SCAN relaxed the perfect crystal's slab, 14 Å thick or more and in its smallest repeat, at the flat cut on this plane that the potential found weakest. Where the grains' planes differ, it's the mean of their two slabs. The work to those faces is the work of that cleaving less the boundary's energy.", "work_of_cleaving_the_perfect_crystal_J_m2": 7.14, "work_of_separation_to_those_faces_J_m2": 5.32}, "r²SCAN_form": {"about": "A bond joins atoms within 3.24 Å. An atom is disturbed if its nearest shells, of twelve or more atoms, lie, as a root mean square, over a tenth of the shortest bond from their places in either grain. A hole's radius is the distance from its middle to the nearest nucleus. Counts are for one boundary.", "excess_volume_A3_per_A2": 0.23, "repeat_in_coincidence_cells": 1, "repeat's_area_A2": 70.4, "the_boundary's_plane_is": "a mirror", "disturbed_atoms_per_nm2": 19.9, "net_bonds_missing_per_nm2": 8.5, "bonds_cut_in_separation_per_nm2": 52.6, "shortest_distances_A": {"bicrystal": {"Ru–Ru": 2.32}, "bulk": {"Ru–Ru": 2.64}}, "roomiest_hole's_radius_A": {"bicrystal": 2.17, "bulk": 1.89}}, "r²SCAN_sites": {"about": "The 12 most disturbed of the boundary's unlike sites, and then the bulk's.", "columns": ["element", "height_over_the_boundary_A", "in_each_repeat", "bonds", "shortest_bond_A", "mean_bond_A", "voronoi_volume_A3", "bader_charge_e"], "rows": [["Ru", 1.16, 2, 10, 2.32, 2.59, 13.4, -0.02], ["Ru", 1.18, 2, 10, 2.37, 2.58, 13.6, 0.0], ["Ru", 0.0, 1, 13, 2.66, 2.89, 16.6, -0.01], ["Ru", 0.0, 1, 12, 2.66, 2.84, 16.6, -0.01], ["Ru", 0.0, 1, 11, 2.56, 2.61, 13.4, 0.01], ["Ru", 2.03, 2, 11, 2.56, 2.71, 15.1, -0.01], ["Ru", 1.92, 2, 11, 2.56, 2.71, 14.8, -0.03], ["Ru", 0.0, 1, 12, 2.59, 2.63, 12.8, 0.0], ["Ru", 0.0, 1, 12, 2.66, 2.71, 14.0, 0.0], ["Ru", 0.0, 1, 12, 2.62, 2.68, 13.7, 0.0], ["Ru", 1.4, 2, 12, 2.65, 2.73, 14.4, 0.0], ["Ru", 1.43, 2, 12, 2.58, 2.74, 14.5, -0.02], ["Ru", "bulk", null, 12, 2.64, 2.67, 13.5, 0.0]]}, "r²SCAN_other_forms": [{"repeat_in_coincidence_cells": 1, "boundary_energy_J_m2": 1.854, "excess_volume_A3_per_A2": 0.26}, {"repeat_in_coincidence_cells": 2, "boundary_energy_J_m2": 1.884, "excess_volume_A3_per_A2": 0.23}], "r²SCAN_structure": {"about": "The relaxed bicrystal, in Cartesian Å. One boundary lies at z = 12.12, and the other at about 0.", "cell": [[6.333, 0.0, 0.0], [0.542, 11.116, 0.0], [0.0, 0.0, 24.236]], "atoms": ["Ru 1.86 1.99 0.00", "Ru 5.65 1.46 0.00", "Ru 5.88 9.97 0.00", "Ru 3.28 9.42 0.00", "Ru 3.01 6.69 0.00", "Ru 0.39 6.19 0.00", "Ru 6.44 3.63 1.16", "Ru 3.88 3.07 1.18", "Ru 3.59 0.48 1.32", "Ru 1.55 11.05 1.34", "Ru 1.26 8.40 1.40", "Ru 4.99 7.91 1.43", "Ru 4.74 5.38 1.92", "Ru 2.18 4.85 2.03", "Ru 1.85 2.24 2.54", "Ru 5.59 1.66 2.61", "Ru 5.88 10.15 2.72", "Ru 3.27 9.64 2.76", "Ru 3.00 7.07 3.03", "Ru 0.42 6.55 3.10", "Ru 6.47 3.96 3.67", "Ru 3.87 3.42 3.73", "Ru 3.59 0.78 3.98", "Ru 1.01 0.25 4.02", "Ru 1.27 8.76 4.21", "Ru 5.01 8.25 4.27", "Ru 4.73 5.68 4.64", "Ru 2.15 5.15 4.72", "Ru 1.85 2.54 5.16", "Ru 5.60 2.01 5.22", "Ru 5.87 10.51 5.42", "Ru 3.28 9.97 5.48", "Ru 3.00 7.37 5.76", "Ru 0.40 6.86 5.82", "Ru 6.47 4.26 6.30", "Ru 3.87 3.75 6.36", "Ru 3.59 1.14 6.64", "Ru 1.01 0.61 6.69", "Ru 1.27 9.11 6.89", "Ru 5.02 8.57 6.96", "Ru 4.72 5.96 7.40", "Ru 2.14 5.44 7.48", "Ru 1.86 2.86 7.84", "Ru 5.61 2.35 7.91", "Ru 5.87 10.86 8.10", "Ru 3.28 10.33 8.14", "Ru 3.00 7.69 8.39", "Ru 0.41 7.16 8.45", "Ru 6.46 4.56 9.02", "Ru 3.88 4.04 9.08", "Ru 3.61 1.48 9.36", "Ru 1.00 0.97 9.40", "Ru 1.28 9.45 9.51", "Ru 5.03 8.87 9.58", "Ru 4.69 6.26 10.09", "Ru 2.14 5.73 10.20", "Ru 1.88 3.21 10.69", "Ru 5.61 2.72 10.72", "Ru 5.33 0.07 10.78", "Ru 3.28 10.64 10.80", "Ru 2.99 8.04 10.93", "Ru 0.43 7.49 10.96", "Ru 5.02 9.13 12.12", "Ru 1.22 9.66 12.12", "Ru 0.99 1.14 12.12", "Ru 3.59 1.70 12.12", "Ru 3.87 4.43 12.12", "Ru 6.48 4.92 12.12", "Ru 0.43 7.49 13.28", "Ru 2.99 8.04 13.30", "Ru 3.28 10.64 13.44", "Ru 5.33 0.07 13.46", "Ru 5.61 2.72 13.52", "Ru 1.88 3.21 13.54", "Ru 2.14 5.73 14.04", "Ru 4.69 6.26 14.15", "Ru 5.03 8.87 14.66", "Ru 1.28 9.45 14.73", "Ru 1.00 0.97 14.84", "Ru 3.61 1.48 14.88", "Ru 3.88 4.04 15.15", "Ru 6.46 4.56 15.22", "Ru 0.41 7.16 15.79", "Ru 3.00 7.69 15.85", "Ru 3.28 10.33 16.10", "Ru 5.87 10.86 16.13", "Ru 5.61 2.35 16.33", "Ru 1.86 2.86 16.39", "Ru 2.14 5.44 16.76", "Ru 4.72 5.96 16.84", "Ru 5.02 8.57 17.28", "Ru 1.27 9.11 17.34", "Ru 1.01 0.61 17.54", "Ru 3.59 1.14 17.60", "Ru 3.87 3.75 17.88", "Ru 6.47 4.26 17.94", "Ru 0.40 6.86 18.41", "Ru 3.00 7.37 18.48", "Ru 3.28 9.97 18.76", "Ru 5.87 10.51 18.81", "Ru 5.60 2.01 19.01", "Ru 1.85 2.54 19.07", "Ru 2.15 5.15 19.51", "Ru 4.73 5.68 19.60", "Ru 5.01 8.25 19.96", "Ru 1.27 8.76 20.02", "Ru 1.01 0.25 20.22", "Ru 3.59 0.78 20.26", "Ru 3.87 3.42 20.51", "Ru 6.47 3.96 20.57", "Ru 0.42 6.55 21.14", "Ru 3.00 7.07 21.20", "Ru 3.27 9.64 21.48", "Ru 5.88 10.15 21.52", "Ru 5.59 1.66 21.63", "Ru 1.85 2.24 21.69", "Ru 2.18 4.85 22.20", "Ru 4.74 5.38 22.32", "Ru 4.99 7.91 22.81", "Ru 1.26 8.40 22.84", "Ru 1.55 11.05 22.89", "Ru 3.59 0.48 22.92", "Ru 3.88 3.07 23.05", "Ru 6.44 3.63 23.08"]}, "notes_on_the_results": {"doubts": ["In r²SCAN and RPBE the cleaved cell is spin-polarised."]}, "run_times": ["search for the boundary's low forms, on the learned potential NEP89 (in LAMMPS) and the learned potential PET-MAD, 2 runs: 556 to 631 s each on 16 vCPUs (AMD EPYC).", "r²SCAN relaxation of the bulk, in our DFT code (2 atoms): 21 s on 16 vCPUs (AMD EPYC).", "r²SCAN relaxation of one form of the boundary, with single points of it and of the perfect crystal, in our DFT code, 4 runs (124 to 126 atoms): 627 to 1,135 s each on 16 vCPUs (AMD EPYC).", "r²SCAN relaxation of one form of the boundary, with single points of it and of the perfect crystal, in our DFT code (252 atoms): 1,513 s on 32 vCPUs (AMD EPYC).", "r²SCAN single points of the bicrystal and the perfect crystal, in our DFT code, 2 runs (124 to 126 atoms): 806 to 1,594 s each on 32 vCPUs (AMD EPYC, Intel Xeon).", "search for the weakest cut, on the learned potential PET-MAD (124 atoms): 107 s on 16 vCPUs (AMD EPYC).", "r²SCAN relaxation and single point of the cleaved cell, in our DFT code, 2 runs (124 atoms): 9,859 to 13,725 s each on 32 vCPUs (AMD EPYC, Intel Xeon).", "PBEsol relaxation of the bulk, in our DFT code (2 atoms): 17 s on 16 vCPUs (AMD EPYC).", "PBEsol single points of the bicrystal and the perfect crystal, in our DFT code (124 atoms): 799 s on 16 vCPUs (Intel Xeon).", "PBEsol single point of the cleaved cell, in our DFT code (124 atoms): 789 s on 32 vCPUs (Intel Xeon).", "RPBE relaxation of the bulk, in our DFT code (2 atoms): 17 s on 16 vCPUs (AMD EPYC).", "RPBE single points of the bicrystal and the perfect crystal, in our DFT code (64 atoms): 784 s on 16 vCPUs (AMD EPYC).", "RPBE single point of the cleaved cell, in our DFT code (124 atoms): 3,916 s on 32 vCPUs (Intel Xeon).", "r²SCAN single points of the bicrystal and the perfect crystal, in our DFT code, in which at least one calculation stopped for want of memory: 2,056 s on 32 vCPUs (AMD EPYC).", "r²SCAN single points of the bicrystal and the perfect crystal, in our DFT code (252 atoms): 178 s on one H100.", "search for the perfect crystal's weakest flat cut, on the learned potential PET-MAD (74 atoms): 27 s on 8 vCPUs (Intel Xeon).", "r²SCAN relaxation and single point of the cleaved cell, in our DFT code (74 atoms): 10,552 s on 16 vCPUs (Intel Xeon 6975P-C)."]}